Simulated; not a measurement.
{"title": "A matched pair for the selective deposition of HfO₂: HfCl₄, with BuSH as the inhibitor, on Cu(111) and on chlorinated HfO₂", "precursor": "HfCl₄ [hafnium tetrachloride]", "inhibitor": "BuSH [butanethiol]", "co-reactant": "H₂O [water]", "series": ["Selective deposition: HfCl₄ [hafnium tetrachloride], after BuSH [butanethiol], on two surfaces. The first is bare Cu(111), and the second is each member in turn"], "method": "Plane-wave PAW DFT, on periodic slabs. Learned potentials quenched any glass and proposed the poses and paths, and r²SCAN+rVV10 refined the lowest, so it gives the structures, bond lengths and charges. The other functionals' energies are single points on those structures, with hybrids only where the slab has a gap. A lower pose or path may exist, and only a few sorts of first reaction were searched. On a layer those were up to three sorts at what is left of the surface, and one attack on the inhibitor.", "known_errors": "Such calculations failed our test of whether they predict a measured selectivity. A kinetic rule, which we fixed beforehand, turned their energies into a call of growth on one surface, on the other, or with no selectivity. It was right for 22 of 50 published cases (44%), where always saying “no selectivity” is right for 25. Of the 25 selective cases it got 6 and had 3 backwards, and it called 9 of the other 25 selective. Where all the functionals agreed it was right for 19 of 38. On 24 further cases it got 11, as does that same guess. This tests the slabs, the energies and that rule together, and says nothing of any one energy's accuracy. The simpler comparisons of rates that are given here weren't tested themselves, and neither they nor the methods' agreement should be read as a forecast of whether or where a film grows. Each surface is one small, ideal patch, which is taken to stay as it is. A rate is that of the most reactive site that was found, however scarce, so a face with few such sites can seem as reactive as one with many. Steps, grain boundaries, dirt, later reactions, the precursor's decomposition in the gas and the growth of nuclei are left out, so a ratio of first steps' rates isn't a film's selectivity. This method's transition states missed our check against measurements: r²SCAN+rVV10 put 18 of 19, mostly of small molecules on silicon and metals, lower against the gas than experiments do, and was off by 0.38 eV on average (76% of their mean size, or 3.7 decades in a rate at 250 °C), and rev-vdW-DF2 by 0.30 eV (59%). A second check judged r²SCAN+rVV10's mean errors by pass marks that we fixed beforehand. Its measurements are mostly of small molecules, and its desorptions mostly of weakly bound ones, near 200 K. The 55 free-energy barriers to desorption from metals were 22% off, mostly too high, which passes, but is no better than guessing one value for all (rev-vdW-DF2 was 30% off, mostly too low, and misses). Without Au and Ag r²SCAN+rVV10's error is 32%, which would miss. The 31 on bare oxides and graphite were 18% off, which passes (rev-vdW-DF2 was 29% off, and misses). The 20 prefactors of desorption were 1.5 decades off, mostly too high, which only just passes, but is no better than guessing one value for all. The 16 free-energy barriers to a first reaction on metals were 26% off, mostly too low, which misses (rev-vdW-DF2 was 26% off, mostly too low, and misses). The 14 free-energy barriers to a layer's decomposition on metals were 51% off, mostly too high, which misses, and is no better than guessing one value for all (rev-vdW-DF2 was 50% off, and misses). The worst was four times too high, in a perfect layer that left its fragments no free site, and 3 more layers gave no value. The 10 chances that a precursor reacts at a collision were 4.2 decades off, too high in 8, which misses, and is no better than guessing one value for all (rev-vdW-DF2 was 4.0 decades off, too high in 8, and misses). About half of those references are our estimates from the dose that saturates a face, whereas the calculation is for its best site. The 12 chances that H₂ or CH₄ reacts at a collision with a metal were 1.6 decades off, too high in 12, which passes (rev-vdW-DF2 was 1.0 decades off, too high in 10, and passes). The 43 full layers' densities were 27% off, which misses. On metals the outcome was right for 42 of 43 molecules that react on heating, and 18 of 27 that leave whole, which misses. Another 5 of its slowest cases hadn't ended. No rate was checked for a precursor of Mo, Ru or Hf, on a native oxide, or for any precursor on a layer.", "definitions": "Energies are electronic ones, in eV, with no zero-point term. A binding energy, a top and a reaction energy count from the surface and the molecule apart, and are negative where they lie lower. A reaction's top is its highest saddle, or what stands in for one, and its products may lie higher still. Its barrier is that top above the whole molecule's bound state, as it's given. No barrier was searched between that state and the gas or a path's start, so the desorption barrier is taken as the binding's size. A reaction's values are those of the site where its path was followed, and its product may lie lower at another. A table of the fastest reaction's rates takes each method's own fastest at each temperature. But on a layer each reaction's way in from the gas was followed too, and gives the top where it's the harder step. A layer's loss counts from the intact layer, with any co-reactant apart. It's that of one of the better-held molecules, so a weaker one may go sooner, and the last ones later. A method that has no value for it is given r²SCAN+rVV10's in the fates. Those and the uptakes are a freshly dosed layer's, before any co-reactant. A star marks what is bound to the surface, and ·H a molecule or ligand that has taken up a hydrogen.", "rates": {"about": "Rates are by transition-state theory, from each named method's energies on r²SCAN+rVV10's structures, with a value for each temperature. The spread is the range of the methods' logarithms. rev-vdW-DF2 and optB88-vdW are close kin, so their agreement shows little. Gases are ideal, with their translation, rigid rotation, symmetry number and spin. Calculated vibrations are r²SCAN+rVV10's harmonic ones, of the whole molecule and of the surface's light atoms that it engages. A small imaginary one counts as real, and any under 50 cm⁻¹ is raised to that. Vibrations from the clean face are r²SCAN+rVV10's harmonic ones for the same sort of state without the inhibitor, so they leave out any entropy that crowding takes. Estimated vibrations come from a rule of ours, which turns a gas's rigid motions into soft vibrations and is fitted to calculated ones, so their prefactors are only typical ones. On 919 calculated states, most of them outside that fit, it misses the free energy's thermal part by 12% on average (about 13-fold in a rate at 280 °C), and by far more with bulky ligands, so it's shifted to match a like calculated state where there is one. Every site is taken to cover 0.2 nm², to match the calculated one, to ignore its neighbours and to trap each molecule that strikes it while it's empty. Desorption follows from that by detailed balance. “At once” marks a constant over kT/h, about 10¹³ s⁻¹, where this theory fails and no spread is given. A reaction's rate is how fast an unreacted site is converted for good, if that were its only reaction. A product can fall back until its by-product leaves, or until a further step uses it up, which is assumed to take a second. Only the time that a site spends unreacted is counted, so a rate can exceed that step's. A layer's group that leaves as a molecule counts as lost only once it's in the gas. An H atom that splits off an arriving molecule on a metal is assumed not to return. The rate includes the wait for a molecule, so it can't exceed the collisions, and methods that all reach that limit may still differ on the barrier. Tunnelling, other conformers and a weakly bound molecule's free gliding are left out, so the spread isn't the whole error. These are single steps on an ideal face, and not rates of growth.", "celsius": [150, 250, 350], "pressures_Pa": {"precursor": 10, "inhibitor": 100, "co-reactant": 100}}, "surfaces": {"Cu(111)": {"is": "bare Cu(111)", "work_function_eV": {"r²SCAN+rVV10": 4.93}}, "chlorinated HfO₂": {"is": "chlorinated monoclinic HfO₂(-111), with 2.3 terminal Cl and 6.9 bridging Cl per nm²", "note": "Its Cl are crowded, as close as about 3 Å, so taking one off also releases strain.", "slab's_band_edges_from_the_vacuum_eV": {"r²SCAN+rVV10": {"highest_filled": -7.85, "lowest_empty": -4.2}, "HSE06-D3(BJ)": {"highest_filled": -8.45, "lowest_empty": -3.81}}}}, "precursor_on_the_clean_surfaces": {"Cu(111)": {"cell": "0.88 nm², 64 atoms before the gas, 4×4 k-points and 510 eV", "whole_molecule": {"held_by": "4 bonds between its Hf and the face's Cu and 3 bonds between its Cl and the face's Cu", "shortest_distances_Å": {"its Hf to the face's Cu": 2.51, "its Cl to the face's Cu": 2.43}, "its_most_stretched_bond": "Hf–Cl, by 8%", "bader_charge_of_the_bound_molecule_e": -0.3, "binding_energy_eV": {"r²SCAN+rVV10": -1.24, "rev-vdW-DF2": -0.72, "optB88-vdW": -0.78, "spread": "0.52 eV (42%)"}, "vibrations": "calculated", "desorption": {"log10_prefactor_per_second_at_250_C": 16.5, "log10_rate_constant_per_second": {"r²SCAN+rVV10": [3.0, 5.6, 7.4], "rev-vdW-DF2": [9.2, 10.6, 11.6], "optB88-vdW": [8.5, 10.1, 11.1], "spread": [6.2, 5.0, 4.2]}}}, "fastest_reaction_by_r²SCAN+rVV10_at_250_C": {"equation": "HfCl₄ → HfCl₃* + Cl*", "doubts": ["Some of these results are doubtful; see the notes after them."], "sort": "scission of its Hf–Cl bond", "lengths_at_its_top_Å": {"Hf–Cl, parting": 2.95}, "bader_charge_of_the_gas's_atoms_at_its_end_e": -0.21, "reaction_energy_eV": {"r²SCAN+rVV10": -1.19, "rev-vdW-DF2": -0.71, "optB88-vdW": -0.77, "spread": "0.48 eV (40%)"}, "vibrations": "calculated", "log10_prefactor_per_second_at_250_C": 12.8, "notes_on_the_results": {"doubts": ["By r²SCAN+rVV10 at 250 °C its product mostly falls back, so its rate rests on the assumed further step, and would be higher if that is quicker, as when its parts move apart on the metal or one of them desorbs."]}}}, "chlorinated HfO₂": {"whole_molecule": {"held_by": "1 bond between its Hf and the face's Cl", "shortest_distances_Å": {"its Hf to the face's Cl": 2.82}, "bader_charge_of_the_bound_molecule_e": -0.03, "binding_energy_eV": {"r²SCAN+rVV10": -0.54, "rev-vdW-DF2": -0.44, "optB88-vdW": -0.61, "HSE06-D3(BJ)": -0.78, "ωB97M-V": -0.63, "spread": "0.34 eV (63%)"}, "vibrations": "calculated", "desorption": {"log10_prefactor_per_second_at_250_C": 16.3, "log10_rate_constant_per_second": {"r²SCAN+rVV10": [11.1, 12.1, 12.8], "rev-vdW-DF2": [12.3, "at once", "at once"], "optB88-vdW": [10.3, 11.5, 12.3], "HSE06-D3(BJ)": [8.4, 9.9, 10.9], "ωB97M-V": [10.1, 11.3, 12.1], "spread": [3.9, null, null]}}}, "reactions": "None was found, of the sorts that are searched."}}, "inhibitor_on_the_clean_surfaces": {"Cu(111)": {"cell": "0.88 nm², 64 atoms before the gas, 4×4 k-points and 510 eV", "whole_molecule": {"held_by": "1 bond between its S and the face's Cu", "shortest_distances_Å": {"its S to the face's Cu": 2.34}, "bader_charge_of_the_bound_molecule_e": 0.05, "binding_energy_eV": {"r²SCAN+rVV10": -1.14, "rev-vdW-DF2": -0.9, "optB88-vdW": -1.0, "spread": "0.24 eV (21%)"}, "vibrations": "calculated", "desorption": {"log10_prefactor_per_second_at_250_C": 17.3, "log10_rate_constant_per_second": {"r²SCAN+rVV10": [4.6, 7.0, 8.7], "rev-vdW-DF2": [7.4, 9.3, 10.6], "optB88-vdW": [6.3, 8.4, 9.9], "spread": [2.8, 2.3, 1.9]}}}, "fastest_reaction_by_r²SCAN+rVV10_at_250_C": {"equation": "BuSH → SBu* + H*, by S–H scission", "doubts": ["Some of these results are doubtful; see the notes after them."], "sort": "scission of its S–H bond", "lengths_at_its_top_Å": {"S–H, parting": 1.67}, "bader_charge_of_the_gas's_atoms_at_its_end_e": -0.68, "reaction_energy_eV": {"r²SCAN+rVV10": -1.89, "rev-vdW-DF2": -1.42, "optB88-vdW": -1.44, "spread": "0.47 eV (25%)"}, "vibrations": "calculated", "log10_prefactor_per_second_at_250_C": 13.1, "notes_on_the_results": {"doubts": ["Its reaction energy is that of a lower form of the product, to which no way was calculated."]}}, "other_reactions": [{"equation": "BuSH → SH* + C₄H₉*", "doubts": ["Some of these results are doubtful; see the notes after them."], "r²SCAN+rVV10": {"reaction_energy_eV": -1.34}, "notes_on_the_results": {"doubts": ["At 250 °C its product mostly falls back.", "Its reaction energy is that of a lower form of the product, to which no way was calculated."]}}]}, "chlorinated HfO₂": {"whole_molecule": {"held_by": "1 hydrogen bond between its H and the face's Cl", "shortest_distances_Å": {"its H to the face's Cl": 2.56}, "bader_charge_of_the_bound_molecule_e": 0.03, "binding_energy_eV": {"r²SCAN+rVV10": -0.53, "rev-vdW-DF2": -0.48, "optB88-vdW": -0.64, "HSE06-D3(BJ)": -0.65, "ωB97M-V": -0.6, "spread": "0.17 eV (32%)"}, "vibrations": "calculated", "desorption": {"log10_prefactor_per_second_at_250_C": 16.9, "log10_rate_constant_per_second": {"r²SCAN+rVV10": [11.9, 12.9, "at once"], "rev-vdW-DF2": [12.5, "at once", "at once"], "optB88-vdW": [10.5, 11.8, 12.6], "HSE06-D3(BJ)": [10.5, 11.7, 12.5], "ωB97M-V": [11.1, 12.2, 12.9], "spread": [2.0, null, null]}}}, "fastest_reaction_by_r²SCAN+rVV10_at_250_C": {"equation": "Cl* + BuSH → SBu* + HCl", "sort": "condensation of its S–H with the face's Cl", "lengths_at_its_top_Å": {"H–S, parting": 1.46, "H–Cl, forming": 1.71, "S–Hf, forming": 2.82}, "reaction_energy_with_the_by_product_in_the_gas_eV": {"r²SCAN+rVV10": 0.51, "rev-vdW-DF2": 0.46, "optB88-vdW": 0.39, "HSE06-D3(BJ)": 0.36, "ωB97M-V": 0.48, "spread": "0.15 eV (29%)"}, "desorption_barrier_of_the_by_product_eV": {"r²SCAN+rVV10": 0.37, "rev-vdW-DF2": 0.34, "optB88-vdW": 0.38, "HSE06-D3(BJ)": 0.39, "ωB97M-V": 0.31, "spread": "0.08 eV (22%)"}, "vibrations": "calculated", "log10_prefactor_per_second_at_250_C": 11.1}}}, "inhibitor_layers": {"Cu(111)": {"form": "a layer of C₄H₉S from BuSH, held by S–Cu bonds (BuSH → C₄H₉S* + ½ H₂)", "molecules_in_the_cell": 9, "molecules_per_nm2": 6.1, "height_Å": 7.9, "bonds_to_the_face": {"S–Cu": {"for_each_molecule": 3.0, "mean_Å": 2.31}}, "share_of_the_face_hidden_from_above": 0.97, "widest_opening_from_above_Å": 0.4, "widest_opening_with_one_missing_Å": 2.2, "energy_of_adding_the_first_eV": {"r²SCAN+rVV10": -1.59, "rev-vdW-DF2": -1.2, "optB88-vdW": -1.23, "spread": "0.39 eV (25%)"}, "loss_by_heat": {"equation": "C₄H₉S* → C₄H₉* + S*", "doubts": ["Some of these results are doubtful; see the notes after them."], "reaction_energy_eV": {"r²SCAN+rVV10": 1.39, "rev-vdW-DF2": 1.29, "optB88-vdW": 1.25, "spread": "0.14 eV (10%)"}, "vibrations": "calculated and estimated", "log10_rate_of_crossing_its_top_per_molecule_per_second": {"r²SCAN+rVV10": [-5.1, -1.6, 0.7], "rev-vdW-DF2": [-3.7, -0.5, 1.7], "optB88-vdW": [-3.4, -0.3, 1.9], "spread": [1.7, 1.3, 1.2]}, "notes_on_the_results": {"doubts": ["By r²SCAN+rVV10 at 250 °C its product mostly falls back, so its rate of crossing is an upper limit on its decomposing by this path.", "In C₄H₉S* → C₄H₉* + S* nothing was followed to the gas. Its products lie where the path ended, which may be far above their lowest places. So the molecule may decompose nearly as fast as it crosses that top."]}}, "loss_by_H₂O": {"equation": "C₄H₉S* + H₂O → BuSH + OH*", "doubts": ["Some of these results are doubtful; see the notes after them."], "reaction_energy_with_the_by_product_in_the_gas_eV": {"r²SCAN+rVV10": 1.75, "rev-vdW-DF2": 1.65, "optB88-vdW": 1.76, "spread": "0.11 eV (6%)"}, "the_same_with_the_product_settled_to_a_lower_form_which_the_rates_do_not_use_eV": {"r²SCAN+rVV10": 1.51, "rev-vdW-DF2": 1.42, "optB88-vdW": 1.52, "spread": "0.10 eV (7%)"}, "vibrations": "calculated", "notes_on_the_results": {"doubts": ["A stretch of its way has no located saddle, and a higher one may lie there.", "This is of H₂O's binding. No bound state of the whole molecule was found."]}}}, "chlorinated HfO₂": {"no_layer": "No layer was built, since by r²SCAN+rVV10 the whole molecule leaves within a second even at 100 °C, and no reaction that was found would leave a lasting product within an hour at 1 kPa and up to 400 °C."}}, "precursor_on_a_full_layer": {"Cu(111)": {"note": "These take the layer as given, though r²SCAN+rVV10 doesn't show it to stay at 350 °C.", "cell": "1.48 nm², with 234 atoms in the slab and its layer, 2×2 k-points and a cutoff of 510 eV", "whole_molecule": {"held_by": "no bond or hydrogen bond, going by distances", "shortest_distances_Å": {"its Hf to an inhibitor's H": 2.91}, "height_of_its_Hf_above_the_undisturbed_layer's_highest_heavy_atom_Å": 3.7, "bader_charge_of_the_bound_molecule_e": -0.02, "binding_energy_eV": {"r²SCAN+rVV10": -0.3, "rev-vdW-DF2": -0.29, "optB88-vdW": -0.44, "spread": "0.15 eV (50%)"}, "vibrations": "estimated", "desorption": {"log10_rate_constant_per_second": {"r²SCAN+rVV10": ["at once", "at once", "at once"], "rev-vdW-DF2": ["at once", "at once", "at once"], "optB88-vdW": [12.5, "at once", "at once"]}}}, "fastest_reaction_by_r²SCAN+rVV10_at_250_C": {"equation": "HfCl₄ → HfCl₃* + Cl*", "doubts": ["Its way in between the inhibitors wasn't followed all the way from the gas, and may have a higher point.", "Some of these results are doubtful; see the notes after them."], "sort": "scission of its Hf–Cl bond", "lengths_at_its_top_Å": {"Hf–Cl, parting": 3.44}, "vibrations": "from the clean face and estimated", "log10_prefactor_per_second_at_250_C": 12.7, "notes_on_the_results": {"doubts": ["Its product is a neutral HfC₄H₉SCl₃ with no bond to the face or the layer, which could desorb. That wasn't calculated, so its rate isn't that of anything's staying, and leaves out any escape before that product falls back.", "The search moved inhibitors by up to 2.3 Å across the face, and the energies include that. No barrier to those moves was calculated, so the layer may block more than this shows.", "Other bonds changed too, or an inhibitor was pushed up, and the energies include that."]}}}}, "precursor_on_a_layer_with_one_molecule_missing": {"Cu(111)": {"note": "These take the layer as given, though r²SCAN+rVV10 doesn't show it to stay at 350 °C.", "cell": "1.48 nm², with 220 atoms in the slab and its layer, 2×2 k-points and a cutoff of 510 eV", "not_searched": ["The products of scission of its Hf–Cl bond didn't keep their bonds as DFT relaxed them."], "whole_molecule": {"held_by": "no bond or hydrogen bond, going by distances", "shortest_distances_Å": {"its Hf to an inhibitor's H": 3.04}, "height_of_its_Hf_above_the_undisturbed_layer's_highest_heavy_atom_Å": 1.5, "bader_charge_of_the_bound_molecule_e": 0.01, "binding_energy_eV": {"r²SCAN+rVV10": -0.52, "rev-vdW-DF2": -0.45, "optB88-vdW": -0.69, "spread": "0.24 eV (46%)"}, "vibrations": "estimated", "desorption": {"log10_prefactor_per_second_at_250_C": 16.5, "log10_rate_constant_per_second": {"r²SCAN+rVV10": [11.6, 12.6, "at once"], "rev-vdW-DF2": [12.4, "at once", "at once"], "optB88-vdW": [9.6, 10.9, 11.8], "spread": [2.8, null, null]}}}}}, "comparison": {"about": "These are calculated steps on ideal slabs, and no forecast of whether or where a film grows, even where the methods agree. A rule that we built on such steps called 22 of 50 published cases of selective deposition rightly (44%), where always saying “no selectivity” gets 25. What follows comes from the same states as the rates above. The precursor's uptake is how often an empty site gains it for at least a second. Where the bound molecule stays that long, every collision is assumed to count, less any that a calculated saddle before that state turns back. Otherwise it's the collisions times the chance of its likeliest reaction that leaves its central atom there. It has a range where a product can fall back or carry that atom off, or where the whole molecule, if it ignored its neighbours, would fill most sites but leaves within a second, as the further step that uses that state up takes a second or no time. Where r²SCAN+rVV10 has a by-product leave within that second, its calculated exit is the further step, and gives no range. By our own criterion the inhibitor stays where a lone molecule takes the layer's form within 100 s at 100 Pa, and then can't return to the gas within a second. A form that loses an H to a metal, or an acidic one to a bare metallic nitride's N or a metal's adsorbed O (whose hop to the metal is assumed), stays instead unless it's over 0.2 eV uphill in free energy, with that H adsorbed or gone as H₂ at 0.1 Pa, and always where we lack the H's energy. The layer is then taken to be complete, unless heat removes one of its molecules, or takes one over the top of a scission on a metal (other than a β hydrogen's), within a second, which may only thin it, and the precursor then has no rate. Nor has it where a form that wouldn't last crosses such a top, or loses one of two fragments other than H, sooner than it returns to the gas. Otherwise, where no form stays the surface is taken to be clean, though a few molecules may still break there, and where only another form does, whose layer wasn't calculated, the precursor has no rate. A layer is full by our own cut-off on what a further molecule gains, and a missing molecule's site is as it was before the inhibitor came. Further bonds, cross-links and reactions of a molecule's leftover ligands are left out, and only a few sorts of loss were searched. A form that has given off a by-product is assumed not to return, though on a hydroxylated oxide it might, by taking a neighbouring OH's proton.", "the_inhibitor's_fate": {"Cu(111)": {"r²SCAN+rVV10": ["stays", "stays", "may decompose"], "rev-vdW-DF2": ["stays", "stays", "may decompose"], "optB88-vdW": ["stays", "stays", "thins or decomposes"]}, "chlorinated HfO₂": {"r²SCAN+rVV10": ["reacts too slowly to stay", "reacts too slowly to stay", "reacts too slowly to stay"], "rev-vdW-DF2": ["reacts too slowly to stay", "reacts too slowly to stay", "reacts too slowly to stay"], "optB88-vdW": ["reacts too slowly to stay", "reacts too slowly to stay", "reacts too slowly to stay"], "HSE06-D3(BJ)": ["reacts too slowly to stay", "reacts too slowly to stay", "reacts too slowly to stay"], "ωB97M-V": ["reacts too slowly to stay", "reacts too slowly to stay", "reacts too slowly to stay"]}}, "at_250_C": {"the inhibitor": "By r²SCAN+rVV10, on Cu(111) the inhibitor stays, and on chlorinated HfO₂ it reacts too slowly to stay. On Cu(111) heat breaks up a better-held molecule of the layer in very roughly 10^2 s (C₄H₉S* → C₄H₉* + S*, +1.4 eV), though its fragments lie so high, where its path ended, that they would nearly always rejoin. What that leaves can differ from the calculated gap.", "without the inhibitor": "By r²SCAN+rVV10, on Cu(111) the precursor is taken up by reacting (HfCl₄ → HfCl₃* + Cl*), at about 10^-1 s⁻¹, or at about 10^4 s⁻¹ if that product, which can fall back, is used up at once. On chlorinated HfO₂ the precursor soon desorbs, and has no reaction, as far as our few DFT runs show, that leaves its central atom there."}}, "run_times": {"about": "Measured hours of all the calculations that this pair draws on, most of which other records share. A card is a GPU.", "programs": ["dft", "dft", "PET-MAD-S 1.6.0", "dft-python", "simple-dftd3 1.7"], "r²SCAN+rVV10": {"core_hours": 1084.94}, "rev-vdW-DF2": {"core_hours": 174.17}, "optB88-vdW": {"core_hours": 176.61}, "HSE06-D3(BJ)": {"core_hours": 27.65}, "ωB97M-V": {"core_hours": 120.18}, "searches, and other runs": {"core_hours": 817.28, "card_hours": 0.14}}}